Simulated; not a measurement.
{"formula": "Y6Mg2ON", "space_group": "Fm-3m", "property": "orbital make-up of the electronic states", "method": {"name": "r²SCAN, with Löwdin's projections of the states", "program": "our DFT code", "known_error": "In our tests on 61 crystals, our DFT code and VASP agreed within 0.05 eV on a centre and 1 point on a share nine times in ten, but another choice of orbitals often changes a share by 10 to 60% of itself, and typically moves a centre by 0.1 eV, or by 0.3 for an early metal's d and 0.7 for a metal's p."}, "notes": ["Our DFT code projects the states on free atoms' orbitals, made orthogonal by Löwdin's method, and our own script averages over energy, so counts and shares are approximate.", "A shell's centre is the mean energy of the middle 80% of its filled states, over all its element's atoms, and its marks are the means around their 10% and 90% points. Its count includes its share of the bonds, so a formally empty shell has one too.", "What a shell has below the lowest energy that is counted, as in the 2s bands of N, O and F, is left out, so its count can be short.", "Energies are from the Fermi level, and states are counted down to −12 eV. A shell may have gaps between its marks, so its centre is a mean and needn't be a level. Weight in a distant band can pull a mark far out, and the centre too.", "Densities of states are of both spins, and are converged to about 5%, except beside narrow peaks and in dips. Those at the Fermi level are averaged over about 0.1 eV, so beside a steep edge they take in its tail.", "The rest of the states lies in shells that aren't named, such as most elements' outer s, or in no orbital, as between the atoms. Most metals' empty p shells aren't projected on, so their neighbours' counts and shares take in part of that weight.", "The d shell of Y is wide enough to take in part of the neighbours' states, so its weight in the filled states and at the Fermi level can be too high."], "structure": {"cell": {"a": 9.719}, "sites": [["Y", "24e", 0.2522, 0, 0], ["Mg", "8c", 0.25, 0.25, 0.25], ["O", "4a", 0, 0, 0], ["N", "4b", 0.5, 0.5, 0.5]], "relaxed_in": "r²SCAN", "starting_structure": "a calculated one from the Alexandria database"}, "values": {"filled_shells": {"Y 4d": {"electrons_per_atom": 2.1, "centre_eV": -1.38, "lower_mark_eV": -4.6, "upper_mark_eV": -0.2}, "O 2p": {"electrons_per_atom": 4.9, "centre_eV": -5.96, "lower_mark_eV": -6.1, "upper_mark_eV": -4.7}, "N 2p": {"electrons_per_atom": 4.1, "centre_eV": -3.88, "lower_mark_eV": -4.5, "upper_mark_eV": -3.3}}, "states_at_the_fermi_level_per_eV_per_atom": 0.45, "mean_states_per_eV_per_atom_in_ranges_from_the_fermi_level": {"−1.5 to 0 eV": 0.74, "−0.3 to 0 eV": 0.79, "0 to 0.3 eV": 0.44, "0 to 1.5 eV": 0.61}, "shares_at_the_fermi_level_percent": {"Y 4d": 83, "the rest": 17}, "states_at_the_fermi_level_per_eV_per_atom_of_its_element": {"Y 4d": 0.62, "O 2p": 0.011, "N 2p": 0.019}}, "ground_state": {"method": "r²SCAN", "program": "our DFT code", "energy_above_hull_meV_per_atom": 9, "magnetic_order": "none"}, "notes_on_the_results": {"notes": ["Within 1.5 eV of the Fermi level the density of states, per eV and atom and averaged over about 0.1 eV, is highest (1.67) at −0.35 eV. It stays above half of that from −0.47 to −0.18 eV. Within 1.5 eV of the Fermi level it is lowest (0.43) at +0.15 eV."]}, "run_times": {"this_property": ["Our DFT code, r²SCAN single point with density of states (10 atoms, 7×7×7 k-mesh, 12×12×12 k-mesh for the density of states): 10 s on 16 vCPUs (AMD EPYC)."]}}